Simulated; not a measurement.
{"series": "added HCl, on Si₀.₅Ge₀.₅(100)-(2×1), with one H on each dimer atom", "what_changes": "the coverage", "about": "These values are gathered from the members' own records, and the series may have further members that aren't given here. A pair of members is compared in the methods that have both. The methods disagree on it if two put it in opposite orders, each by more than any stated margin, and it's otherwise too close to tell if one is within that margin. Signs are counted likewise. A percentage is null where the mean size is within the margin. Agreement between methods doesn't show that they're right.", "quantities": [{"quantity": "the mean energy of HCl(g) → HCl(surface, split or whole), in eV", "methods_and_checks": ["r²SCAN+rVV10, on the lowest structures that a search on learned potentials and DFT's relaxations found. A mean or a change counts from the starting surface. RPBE, rev-vdW-DF2 and HSE06 are single points on the r²SCAN+rVV10 structures and lattice, and of those only rev-vdW-DF2 has dispersion. The cell keeps the untreated lattice, so a modified layer can be strained. Energies have no zero-point, thermal or spin–orbit terms, and none is a barrier. Against measurements, r²SCAN+rVV10 overbound atoms on metals by a mean 12% of their bonds (28% for halogens), where RPBE erred by 5%, and its shifts of levels were off by 38%. Both missed our marks. No binding energy was checked on a semiconductor."], "members": [{"member": "0.8 per nm², or 1/8 for each (1×1) cell of the unreconstructed face", "note": "Back bonds broken in the cell: 1. Added atoms that lie beneath a neighbour: 0. Still whole: 0 of the 1 HCl.", "r²SCAN+rVV10": -0.99, "RPBE": -0.49, "rev-vdW-DF2": -0.92, "HSE06": -0.7}, {"member": "1.6 per nm², or 1/4 for each (1×1) cell of the unreconstructed face", "note": "Back bonds broken in the cell: 2. Added atoms that lie beneath a neighbour: 0. Still whole: 0 of the 2 HCl.", "r²SCAN+rVV10": -0.97, "RPBE": -0.44, "rev-vdW-DF2": -0.9, "HSE06": -0.68}, {"member": "2.4 per nm², or 3/8 for each (1×1) cell of the unreconstructed face", "note": "Back bonds broken in the cell: 4. Added atoms that lie beneath a neighbour: 0. Atoms other than H, N, O, S and halogens that lie over 1.2 Å from the starting places that they best match: 1 Si (up to 5.1 Å; 1 lifted by over 1.5 Å, and at most 2.2). Still whole: 0 of the 3 HCl. New bonds among the surface's own atoms: 1 Ge–Si.", "r²SCAN+rVV10": -0.99, "RPBE": -0.55, "rev-vdW-DF2": -0.9, "HSE06": -0.75}, {"member": "3.3 per nm², or 1/2 for each (1×1) cell of the unreconstructed face", "note": "Back bonds broken in the cell: 5. Added atoms that lie beneath a neighbour: 0. Atoms other than H, N, O, S and halogens that lie over 1.2 Å from the starting places that they best match: 1 Si (up to 5.6 Å; 1 lifted by over 1.5 Å, and at most 2.4). Still whole: 0 of the 4 HCl. New bonds among the surface's own atoms: 1 Ge–Si.", "r²SCAN+rVV10": -0.92, "RPBE": -0.42, "rev-vdW-DF2": -0.82, "HSE06": -0.66}, {"member": "4.9 per nm², or 3/4 for each (1×1) cell of the unreconstructed face", "note": "Back bonds broken in the cell: 7. Added atoms that lie beneath a neighbour: 0. Atoms other than H, N, O, S and halogens that lie over 1.2 Å from the starting places that they best match: 1 Ge (up to 2.3 Å) and 2 Si (up to 4.3 Å; 2 lifted by over 1.5 Å, and at most 2.4). Still whole: 0 of the 6 HCl. New bonds among the surface's own atoms: 1 Ge–Si.", "r²SCAN+rVV10": -0.92, "RPBE": -0.48, "rev-vdW-DF2": -0.83, "HSE06": -0.68}], "agreement": {"margin": 0.03, "all methods": {"on_each_member's_sign": {"agree": 5, "disagree": 0}, "on_each_pair's_order": {"agree": 3, "disagree": 1, "too_close_to_tell": 6}}, "RPBE against r²SCAN+rVV10": {"on_each_member's_sign": {"agree": 5, "disagree": 0}, "on_each_pair's_order": {"agree": 3, "disagree": 1, "too_close_to_tell": 6}, "mean_difference": 0.482, "mean_absolute_difference_as_percent_of_the_mean_size": 50.3, "mean_absolute_difference_in_changes_between_members_as_percent_of_their_mean_size": 114.3}, "rev-vdW-DF2 against r²SCAN+rVV10": {"on_each_member's_sign": {"agree": 5, "disagree": 0}, "on_each_pair's_order": {"agree": 6, "disagree": 0, "too_close_to_tell": 4}, "mean_difference": 0.084, "mean_absolute_difference_as_percent_of_the_mean_size": 8.8, "mean_absolute_difference_in_changes_between_members_as_percent_of_their_mean_size": 38.1}, "HSE06 against r²SCAN+rVV10": {"on_each_member's_sign": {"agree": 5, "disagree": 0}, "on_each_pair's_order": {"agree": 3, "disagree": 0, "too_close_to_tell": 7}, "mean_difference": 0.264, "mean_absolute_difference_as_percent_of_the_mean_size": 27.6, "mean_absolute_difference_in_changes_between_members_as_percent_of_their_mean_size": 71.4}}}, {"quantity": "the rise of the vacuum level over the slab's inside, in eV", "methods_and_checks": ["r²SCAN+rVV10, on the lowest structures that a search on learned potentials and DFT's relaxations found. A mean or a change counts from the starting surface. RPBE, rev-vdW-DF2 and HSE06 are single points on the r²SCAN+rVV10 structures and lattice, and of those only rev-vdW-DF2 has dispersion. The cell keeps the untreated lattice, so a modified layer can be strained. Energies have no zero-point, thermal or spin–orbit terms, and none is a barrier. Against measurements, r²SCAN+rVV10 overbound atoms on metals by a mean 12% of their bonds (28% for halogens), where RPBE erred by 5%, and its shifts of levels were off by 38%. Both missed our marks. No binding energy was checked on a semiconductor. A rebuilt layer's shift of levels depends on the structure that its search ended in, which all the methods share. In 76 such layers a second search moved it by a mean 22% (0.24 eV) in r²SCAN+rVV10, and by up to 2 eV, with a change of sign. It moved 78 plain overlayers' shifts by a mean 4%, and seven of those by 0.05 to 0.5 eV."], "members": [{"member": "0.8 per nm², or 1/8 for each (1×1) cell of the unreconstructed face", "r²SCAN+rVV10": 0.19, "RPBE": 0.18, "rev-vdW-DF2": 0.18, "HSE06": 0.2}, {"member": "1.6 per nm², or 1/4 for each (1×1) cell of the unreconstructed face", "r²SCAN+rVV10": 0.36, "RPBE": 0.33, "rev-vdW-DF2": 0.34, "HSE06": 0.39}, {"member": "2.4 per nm², or 3/8 for each (1×1) cell of the unreconstructed face", "r²SCAN+rVV10": 0.32, "RPBE": 0.32, "rev-vdW-DF2": 0.32, "HSE06": 0.36}, {"member": "3.3 per nm², or 1/2 for each (1×1) cell of the unreconstructed face", "r²SCAN+rVV10": 0.44, "RPBE": 0.42, "rev-vdW-DF2": 0.42, "HSE06": 0.48}, {"member": "4.9 per nm², or 3/4 for each (1×1) cell of the unreconstructed face", "r²SCAN+rVV10": 0.52, "RPBE": 0.51, "rev-vdW-DF2": 0.51, "HSE06": 0.57}], "agreement": {"margin": 0.03, "all methods": {"on_each_member's_sign": {"agree": 5, "disagree": 0}, "on_each_pair's_order": {"agree": 9, "disagree": 0, "too_close_to_tell": 1}}, "RPBE against r²SCAN+rVV10": {"on_each_member's_sign": {"agree": 5, "disagree": 0}, "on_each_pair's_order": {"agree": 9, "disagree": 0, "too_close_to_tell": 1}, "mean_difference": -0.014, "mean_absolute_difference_as_percent_of_the_mean_size": 3.8, "mean_absolute_difference_in_changes_between_members_as_percent_of_their_mean_size": 9.0}, "rev-vdW-DF2 against r²SCAN+rVV10": {"on_each_member's_sign": {"agree": 5, "disagree": 0}, "on_each_pair's_order": {"agree": 9, "disagree": 0, "too_close_to_tell": 1}, "mean_difference": -0.012, "mean_absolute_difference_as_percent_of_the_mean_size": 3.3, "mean_absolute_difference_in_changes_between_members_as_percent_of_their_mean_size": 6.4}, "HSE06 against r²SCAN+rVV10": {"on_each_member's_sign": {"agree": 5, "disagree": 0}, "on_each_pair's_order": {"agree": 9, "disagree": 0, "too_close_to_tell": 1}, "mean_difference": 0.034, "mean_absolute_difference_as_percent_of_the_mean_size": 9.3, "mean_absolute_difference_in_changes_between_members_as_percent_of_their_mean_size": 11.5}}}, {"quantity": "the energy to take off SiH₂(g), in eV", "methods_and_checks": ["r²SCAN+rVV10. Each value is one local removal from the lowest structure that a search found, with ligands from within 5 Å. What stays behind was only relaxed, so a value is an upper bound, and can jump by several eV between members with the atom that was within reach and how well its hole heals. All the methods share those structures, so their agreement doesn't make such a jump a trend in etching. None has been checked against a measurement. RPBE, rev-vdW-DF2 and HSE06 are single points on the r²SCAN+rVV10 structures and lattice, and of those only rev-vdW-DF2 has dispersion. The cell keeps the untreated lattice, so a modified layer can be strained. Energies have no zero-point, thermal or spin–orbit terms, and none is a barrier."], "members": [{"member": "0.8 per nm², or 1/8 for each (1×1) cell of the unreconstructed face", "note": "Bonds cut: 3 Si–Si, 1 Ge–Si and 2 Ge–H. It had none of its 2 ligands, and took 2 from other atoms.", "r²SCAN+rVV10": 4.26, "RPBE": 3.08, "rev-vdW-DF2": 3.63, "HSE06": 3.99}, {"member": "1.6 per nm², or 1/4 for each (1×1) cell of the unreconstructed face", "note": "Bonds cut: 1 Si–Si and 1 Ge–Si. It had 2 of its 2 ligands already.", "r²SCAN+rVV10": 4.6, "RPBE": 3.38, "rev-vdW-DF2": 3.97, "HSE06": 4.3}], "agreement": {"margin": 0.03, "all methods": {"on_each_member's_sign": {"agree": 2, "disagree": 0}, "on_each_pair's_order": {"agree": 1, "disagree": 0}}, "RPBE against r²SCAN+rVV10": {"on_each_member's_sign": {"agree": 2, "disagree": 0}, "on_each_pair's_order": {"agree": 1, "disagree": 0}, "mean_difference": -1.2, "mean_absolute_difference_as_percent_of_the_mean_size": 27.1, "mean_absolute_difference_in_changes_between_members_as_percent_of_their_mean_size": 11.8}, "rev-vdW-DF2 against r²SCAN+rVV10": {"on_each_member's_sign": {"agree": 2, "disagree": 0}, "on_each_pair's_order": {"agree": 1, "disagree": 0}, "mean_difference": -0.63, "mean_absolute_difference_as_percent_of_the_mean_size": 14.2, "mean_absolute_difference_in_changes_between_members_as_percent_of_their_mean_size": 0.0}, "HSE06 against r²SCAN+rVV10": {"on_each_member's_sign": {"agree": 2, "disagree": 0}, "on_each_pair's_order": {"agree": 1, "disagree": 0}, "mean_difference": -0.285, "mean_absolute_difference_as_percent_of_the_mean_size": 6.4, "mean_absolute_difference_in_changes_between_members_as_percent_of_their_mean_size": 8.8}}}, {"quantity": "the mean energy of HCl(g) → HCl(surface, split or whole), with the RPA, in eV", "methods_and_checks": ["r²SCAN+rVV10, as for the other mean energy. The RPA is exact exchange and the random-phase approximation's correlation on PBEsol's orbitals, in the DFT code, as single points without spin on the r²SCAN+rVV10 structures, and rSE adds renormalised single excitations. The slabs have one shifted k-point, or 2×2 where that needed a large correction, and 10 Å or more of vacuum, and the response a cutoff of 200 eV, with the DFT code's own corrections for the mesh and that cutoff. A 2×2 mesh moved three such energies by at most 2%, and six with large corrections by 1 to 22% (about 0.02 eV at most). 400 eV moved three on Si(100) by about 1%. These values haven't been checked against measurements."], "members": [{"member": "0.8 per nm², or 1/8 for each (1×1) cell of the unreconstructed face", "r²SCAN+rVV10": -0.99, "RPA": -0.83, "RPA+rSE": -1.02}, {"member": "1.6 per nm², or 1/4 for each (1×1) cell of the unreconstructed face", "r²SCAN+rVV10": -0.97, "RPA": -0.82, "RPA+rSE": -1.01}, {"member": "2.4 per nm², or 3/8 for each (1×1) cell of the unreconstructed face", "r²SCAN+rVV10": -0.99, "RPA": -0.85, "RPA+rSE": -1.0}, {"member": "3.3 per nm², or 1/2 for each (1×1) cell of the unreconstructed face", "r²SCAN+rVV10": -0.92, "RPA": -0.78, "RPA+rSE": -0.95}, {"member": "4.9 per nm², or 3/4 for each (1×1) cell of the unreconstructed face", "r²SCAN+rVV10": -0.92, "RPA": -0.77, "RPA+rSE": -0.93}], "agreement": {"margin": 0.03, "all methods": {"on_each_member's_sign": {"agree": 5, "disagree": 0}, "on_each_pair's_order": {"agree": 6, "disagree": 0, "too_close_to_tell": 4}}, "RPA against r²SCAN+rVV10": {"on_each_member's_sign": {"agree": 5, "disagree": 0}, "on_each_pair's_order": {"agree": 6, "disagree": 0, "too_close_to_tell": 4}, "mean_difference": 0.148, "mean_absolute_difference_as_percent_of_the_mean_size": 15.4, "mean_absolute_difference_in_changes_between_members_as_percent_of_their_mean_size": 23.8}, "RPA+rSE against r²SCAN+rVV10": {"on_each_member's_sign": {"agree": 5, "disagree": 0}, "on_each_pair's_order": {"agree": 6, "disagree": 0, "too_close_to_tell": 4}, "mean_difference": -0.024, "mean_absolute_difference_as_percent_of_the_mean_size": 2.5, "mean_absolute_difference_in_changes_between_members_as_percent_of_their_mean_size": 38.1}}}, {"quantity": "the energy to take off SiCl₃(g), in eV", "methods_and_checks": ["r²SCAN+rVV10. Each value is one local removal from the lowest structure that a search found, with ligands from within 5 Å. What stays behind was only relaxed, so a value is an upper bound, and can jump by several eV between members with the atom that was within reach and how well its hole heals. All the methods share those structures, so their agreement doesn't make such a jump a trend in etching. None has been checked against a measurement. RPBE, rev-vdW-DF2 and HSE06 are single points on the r²SCAN+rVV10 structures and lattice, and of those only rev-vdW-DF2 has dispersion. The cell keeps the untreated lattice, so a modified layer can be strained. Energies have no zero-point, thermal or spin–orbit terms, and none is a barrier."], "members": [{"member": "2.4 per nm², or 3/8 for each (1×1) cell of the unreconstructed face", "note": "Bonds cut: 1 Ge–Si. It had 3 of its 3 ligands already.", "r²SCAN+rVV10": 3.0, "RPBE": 2.18, "rev-vdW-DF2": 2.92, "HSE06": 2.66}, {"member": "3.3 per nm², or 1/2 for each (1×1) cell of the unreconstructed face", "note": "Bonds cut: 1 Ge–Si. It had 3 of its 3 ligands already.", "r²SCAN+rVV10": 2.95, "RPBE": 2.06, "rev-vdW-DF2": 2.88, "HSE06": 2.58}, {"member": "4.9 per nm², or 3/4 for each (1×1) cell of the unreconstructed face", "note": "Bonds cut: 1 Ge–Si. It had 3 of its 3 ligands already.", "r²SCAN+rVV10": 2.96, "RPBE": 2.01, "rev-vdW-DF2": 2.89, "HSE06": 2.54}], "agreement": {"margin": 0.03, "all methods": {"on_each_member's_sign": {"agree": 3, "disagree": 0}, "on_each_pair's_order": {"agree": 1, "disagree": 0, "too_close_to_tell": 2}}, "RPBE against r²SCAN+rVV10": {"on_each_member's_sign": {"agree": 3, "disagree": 0}, "on_each_pair's_order": {"agree": 2, "disagree": 0, "too_close_to_tell": 1}, "mean_difference": -0.887, "mean_absolute_difference_as_percent_of_the_mean_size": 29.9, "mean_absolute_difference_in_changes_between_members_as_percent_of_their_mean_size": 260.0}, "rev-vdW-DF2 against r²SCAN+rVV10": {"on_each_member's_sign": {"agree": 3, "disagree": 0}, "on_each_pair's_order": {"agree": 1, "disagree": 0, "too_close_to_tell": 2}, "mean_difference": -0.0733, "mean_absolute_difference_as_percent_of_the_mean_size": 2.5, "mean_absolute_difference_in_changes_between_members_as_percent_of_their_mean_size": 20.0}, "HSE06 against r²SCAN+rVV10": {"on_each_member's_sign": {"agree": 3, "disagree": 0}, "on_each_pair's_order": {"agree": 2, "disagree": 0, "too_close_to_tell": 1}, "mean_difference": -0.377, "mean_absolute_difference_as_percent_of_the_mean_size": 12.7, "mean_absolute_difference_in_changes_between_members_as_percent_of_their_mean_size": 160.0}}}, {"quantity": "the energy to take off GeH₂(g), in eV", "methods_and_checks": ["r²SCAN+rVV10. Each value is one local removal from the lowest structure that a search found, with ligands from within 5 Å. What stays behind was only relaxed, so a value is an upper bound, and can jump by several eV between members with the atom that was within reach and how well its hole heals. All the methods share those structures, so their agreement doesn't make such a jump a trend in etching. None has been checked against a measurement. RPBE, rev-vdW-DF2 and HSE06 are single points on the r²SCAN+rVV10 structures and lattice, and of those only rev-vdW-DF2 has dispersion. The cell keeps the untreated lattice, so a modified layer can be strained. Energies have no zero-point, thermal or spin–orbit terms, and none is a barrier."], "members": [{"member": "2.4 per nm², or 3/8 for each (1×1) cell of the unreconstructed face", "note": "Bonds cut: 2 Ge–Si. It had 2 of its 2 ligands already.", "r²SCAN+rVV10": 3.22, "RPBE": 2.05, "rev-vdW-DF2": 2.75, "HSE06": 2.82}, {"member": "3.3 per nm², or 1/2 for each (1×1) cell of the unreconstructed face", "note": "Bonds cut: 2 Ge–Si. It had 2 of its 2 ligands already.", "r²SCAN+rVV10": 3.07, "RPBE": 1.9, "rev-vdW-DF2": 2.61, "HSE06": 2.67}], "agreement": {"margin": 0.03, "all methods": {"on_each_member's_sign": {"agree": 2, "disagree": 0}, "on_each_pair's_order": {"agree": 1, "disagree": 0}}, "RPBE against r²SCAN+rVV10": {"on_each_member's_sign": {"agree": 2, "disagree": 0}, "on_each_pair's_order": {"agree": 1, "disagree": 0}, "mean_difference": -1.17, "mean_absolute_difference_as_percent_of_the_mean_size": 37.2, "mean_absolute_difference_in_changes_between_members_as_percent_of_their_mean_size": 0.0}, "rev-vdW-DF2 against r²SCAN+rVV10": {"on_each_member's_sign": {"agree": 2, "disagree": 0}, "on_each_pair's_order": {"agree": 1, "disagree": 0}, "mean_difference": -0.465, "mean_absolute_difference_as_percent_of_the_mean_size": 14.8, "mean_absolute_difference_in_changes_between_members_as_percent_of_their_mean_size": 6.7}, "HSE06 against r²SCAN+rVV10": {"on_each_member's_sign": {"agree": 2, "disagree": 0}, "on_each_pair's_order": {"agree": 1, "disagree": 0}, "mean_difference": -0.4, "mean_absolute_difference_as_percent_of_the_mean_size": 12.7, "mean_absolute_difference_in_changes_between_members_as_percent_of_their_mean_size": 0.0}}}]}